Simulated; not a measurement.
{"formula": "GdAg2Si2", "space_group": "I4/mmm", "property": "surface energy and work function", "of": {"face": "(1 1 2)", "termination": "Si, with GdAg2 at 0.55 Å beneath it as cut"}, "method": {"name": "r²SCAN on a slab", "program": "dft", "known_error": "In our r²SCAN tests on four faces of Fe and Ni, work functions were 0.25 to 1.0 eV too low, and Fe's mean surface energy matched measurement; other magnets' are untested."}, "notes": ["The slab was started in the crystal's magnetic order, and no other was tried at the face.", "The surface stress is rough: in our test on one face of a metal, it went from 0.8 to 1.9 N/m with the mesh and the thickness.", "The moments are sizes, for each element's outermost atoms, however deep those lie. Each is within a sphere whose radius is about 0.4 of its atom's shortest bond, so a change in that bond at the face changes the value by that alone.", "The cut breaks 11.1 Ag–Si (2.59 Å), 11.1 Gd–Ag (3.39 Å), 11.1 Gd–Si (3.16 Å) and 5.6 Ag–Ag (2.94 Å) bonds per nm², for the two new faces together.", "The slab is bare and stoichiometric. A learned potential (PET-OMat, with Tb for Gd) chose its cut and starting positions, from which r²SCAN relaxed it. A reconstruction may have been missed, and no other thickness was tried.", "The remaining notes are on the crystal's structure and ground state.", "r²SCAN can choose the wrong magnetic order in a metal."], "values": {"surface_energy_J_per_m2": 1.17, "work_function_eV": 4.29, "tensile_surface_stress_averaged_over_directions_N_per_m": 1.2, "outer_atoms_move_out_from_slab_middle_A": {"Si": 0.03}, "moment_within_spheres_of_topmost_atoms_μB": {"Gd": 7.13}, "their_moment_within_spheres_in_the_crystal_μB": {"Gd": 7.1}}, "structure": {"cell": {"a": 4.16, "c": 10.731}, "sites": [["Gd", "2a", 0, 0, 0], ["Ag", "4d", 0, 0.5, 0.25], ["Si", "4e", 0, 0, 0.3932]], "relaxed_in": "r²SCAN", "starting_structure": "a calculated one from the Materials Project", "slab": {"atoms": 40, "thickness_A": 10.3, "surface_cell": {"a": 8.49, "b": 8.49, "gamma": 87.7}}}, "ground_state": {"method": "r²SCAN", "program": "dft", "energy_above_hull_meV_per_atom": 0, "magnetic_order": "antiferromagnetic"}, "run_times": {"this_property": ["The learned potential PET-OMat, first guess at the structure, which DFT may not use (10 atoms): 8 s on 4 vCPUs (AMD EPYC).", "The learned potential PET-OMat, screening and relaxations of candidate slabs, 3 runs (at most 96 atoms): from 33 s (1 face) to 3.1 min (12 faces) on 16 vCPUs, summing to 4.4 min.", "r²SCAN relaxation in a fixed cell, 5 runs (spin-polarised, cell with vacuum): from 52 s (20 atoms, 45 k-points, 4 steps) to 3.3 min (40 atoms, 30 k-points, 4 steps) on 16 vCPUs, summing to 8.7 min.", "r²SCAN single point, 9 runs (spin-polarised): from 36 s (10 atoms, 1,183 k-points) to 5.4 min (20 atoms, 567 k-points) on 16 vCPUs (Intel Xeon), summing to 21 min.", "Together these used 9.0 vCPU-hours.", "These runs were for 5 cuts of its faces together."]}}